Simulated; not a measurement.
{"formula": "GaSb", "space_group": "F-43m", "property": "the gap in a hybrid whose exact exchange follows the crystal's screening at every distance", "method": {"name": "a range-separated dielectric-dependent hybrid, starting from the crystal as relaxed in r²SCAN+rVV10", "program": "dft", "run_in": "DD-RSH-CAM with spin–orbit coupling", "in_general": "DD-RSH-CAM (Chen et al., 2018, Phys. Rev. Materials 2, 073803) has full exact exchange at short range, and at long range a share 1/ε∞, by r²SCAN. Elements beyond Ni bring spin–orbit coupling, except beside some lanthanides. Zero-point motion is omitted. On 37 semiconductors without O or Cu, at measured cells, its mean error was 0.16 eV, and plain HSE06's 0.22. Many oxides' gaps are 0.5 to 1 eV too wide. The DFT code gives the permittivity, the screening and the levels. Our own scripts fit the range, and find the band edges, taking levels between the k-mesh's points from a like hybrid of shorter range."}, "notes": ["The share at long range is the inverse of the electronic permittivity, which by perturbation theory in r²SCAN is 15.2."], "structure": {"cell": {"a": 6.104}, "sites": [["Ga", "4a", 0, 0, 0], ["Sb", "4c", 0.25, 0.25, 0.25]], "relaxed_in": "r²SCAN+rVV10", "starting_structure": "a calculated one from the Materials Project"}, "values": {"band_gap_by_DD-RSH-CAM_in_eV": 0.75, "excess_of_the_least_direct_gap_over_the_band_gap_by_DD-RSH-CAM_in_eV": 0, "electronic_permittivity_by_r²SCAN": 15.17, "inverse_range_of_the_screening_in_Å⁻¹": 1.16}, "notes_on_the_results": {"notes": ["The DFT code calculated the crystal as relaxed in r²SCAN+rVV10, with no atom moved, and made its orbitals self-consistent in the dielectric-dependent hybrid DD-RSH-CAM. Here its share of exact exchange falls from 100% at short range to 6.6% at long range, and the rest is PBE's. The share is half way down when two electrons are 0.41 Å apart.", "The inverse range, μ = 1.16 Å⁻¹, is fitted to the screening, as calculated at 258 wavevectors in the random-phase approximation on r²SCAN's bands.", "Band gap in DD-RSH-CAM, with spin–orbit coupling: 0.75 eV, direct, at Γ. Without the coupling the band gap is 0.98 eV."]}, "run_times": {"this_calculation": ["r²SCAN DFPT permittivity and Born charges with their ground state (2 atoms, 9×9×9 k-mesh, 12×12×12 non-uniform k-mesh for the field's response in a reduced basis): 2.2 min on 4 vCPUs (Intel Xeon).", "RPA@r²SCAN dielectric matrix at one q-point with its ground state (2 atoms, 2×2×2 k-mesh, 510 empty bands, 150 eV screening cutoff): 5 s on 4 vCPUs (Intel Xeon).", "DD-RSH-CAM single point (2 atoms, 7×7×7 k-mesh): 9 s on 16 vCPUs (Intel Xeon).", "DD-RSH-CAM's screened stand-in single point with band energies (2 atoms, 7×7×7 k-mesh, bands at 3 k-points): 14 s on 16 vCPUs (Intel Xeon).", "r²SCAN+SOC single point with band energies (2 atoms, 6×6×6 k-mesh, with a search for the band edges over many further k-points): 14 s on 4 vCPUs (Intel Xeon).", "DD-RSH-CAM+SOC single point (2 atoms, 7×7×7 k-mesh): 33 s on 16 vCPUs (Intel Xeon).", "Together these used 25 vCPU-minutes."]}}